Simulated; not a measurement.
{"formula": "BiCu(PO4)2", "space_group": "P2_1/m", "property": "band gap", "method": {"name": "HSE06, without phonons or spin–orbit coupling, but for the values that name the coupling", "program": "dft", "known_error": "In our tests on nine magnetic oxides of copper, HSE06's gap was always wider than the measured one, by 1.4 eV on average."}, "notes": ["Whether the gap is direct is judged in the zone of the magnetic cell, which is twice as large as the crystal's primitive cell and folds its bands.", "That is with the moments along c, and is only an estimate, since a magnet's band edges may be other states in the two methods.", "The remaining notes are on the crystal's structure and ground state.", "r²SCAN binds monovalent Cu in oxides too weakly against divalent Cu and the metal, by about 0.1 eV for each Cu atom in our test against measurement. So it makes Cu₂O unstable against CuO and Cu, though the real one is stable.", "r²SCAN can choose the wrong magnetic order, or give one to a crystal that really has none."], "caution": "The crystal's structure or ground state is in some doubt; see the notes after the results.", "structure": {"cell": {"a": 4.942, "b": 6.312, "c": 9.991, "beta": 96.9}, "sites": [["Bi", "2e", 0.0947, 0.25, 0.3006], ["Cu", "2e", 0.3467, 0.25, 0.7996], ["P", "2e", 0.5982, 0.25, 0.0962], ["P", "2e", 0.829, 0.25, 0.5947], ["O", "2e", 0.1383, 0.25, 0.6278], ["O", "2e", 0.2967, 0.25, 0.1173], ["O", "2e", 0.6201, 0.25, 0.9463], ["O", "2e", 0.7624, 0.25, 0.4407], ["O", "4f", 0.3063, 0.56, 0.3415], ["O", "4f", 0.2413, 0.5597, 0.8303]], "relaxed_in": "r²SCAN", "starting_structure": "a calculated one from the Materials Project"}, "values": {"band_gap_eV": 0.8, "gap_type": "indirect", "least_direct_gap_eV": 0.84, "band_gap_with_spin_orbit_eV": 0.8, "sizes_of_the_largest_moments_within_atomic_spheres_μB": {"Cu": 0.78, "O": 0.12}}, "ground_state": {"method": "r²SCAN", "program": "dft", "energy_above_hull_meV_per_atom": 109, "band_gap_eV": 0.08, "band_gap_with_spin_orbit_eV": 0.08, "magnetic_order": "antiferromagnetic"}, "notes_on_the_results": {"notes": ["Spin–orbit coupling doesn't change the gap in r²SCAN on this structure, and so is taken not to change HSE06's.", "The coupling changes the ground state's gap by at most a third, and on average narrows its direct gaps by under a third of the least one, so the bands are taken not to be inverted by it.", "The remaining notes are on the crystal's structure and ground state.", "In its magnetic order, a distortion strains the crystal by up to 0.2% and shifts atoms by up to 0.05 Å, which is averaged out in the structure that is given.", "The ground state's band edges weren't searched for again with spin–orbit coupling, so its gap with that may be too wide."]}, "run_times": {"this_property": ["HSE06 single point with band energies, 6 runs (48 atoms, 18 k-points, spin-polarised): from 89 s to 2.5 min (both of those: bands at 11 k-points) on 32 vCPUs, summing to 12 min.", "PBEsol+U single point, 2 runs (48 atoms, 6 k-points, spin-polarised): 17 to 18 s each on 4 vCPUs (AMD EPYC).", "PBEsol+U search for the lowest filling of the orbitals (48 atoms, 6 k-points, spin-polarised, light settings): 80 s on 4 vCPUs (AMD EPYC).", "Together these used 6.3 vCPU-hours."]}}